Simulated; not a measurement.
{"series": "Crystals in I4/mmm with 1 Ca, 2 Si and 2 X in the primitive cell (further candidates)", "what_changes": "the element X, and at times its site or the structure's type", "about": "These values are gathered from the members' own records, and the series may have further members that aren't given here. A pair of members is compared in the methods that have both. The methods disagree on it if two put it in opposite orders, each by more than any stated margin, and it's otherwise too close to tell if one is within that margin. Signs are counted likewise. A percentage is null where the mean size is within the margin. Agreement between methods doesn't show that they're right.", "quantities": [{"quantity": "the mean ρλ at 295 K, in 1e-16 Ω m²", "methods_and_checks": ["Plane-wave PAW DFT, on perfect crystals, each at its functional's own 0 K lattice."], "members": [{"member": "CaCo2Si2 (space group I4/mmm)", "note": "In HSE06 the program warned of a possible lower state, with a gap or unpaired spins, though true metals can get that warning too. A search of the primitive cell found one 32 meV an atom lower, with opposed moments of up to 1.30 µB. All other HSE06 values here are of the higher state. In HSE06 the lower one's mean ρλ is 16.3e-16 Ω m², or 0.99 times the higher one's. Hybrids tend to overstate metals' magnetism, and no finer mesh was tried, so the real crystal may have no such state.", "r²SCAN": 16.3, "PBEsol": 14.9, "RPBE": 15.7, "r²SCAN with spin–orbit coupling": 16.3, "LAK": 16.3, "TASK": 15.9, "HSE06": 16.5}, {"member": "CaNi2Si2 (space group I4/mmm)", "note": "In HSE06 the program warned of a possible lower state, with a gap or unpaired spins, though true metals can get that warning too. A search of the primitive cell found one 36 meV an atom lower, with moments of up to 0.61 µB. All other HSE06 values here are of the higher state. In HSE06 the lower one's mean ρλ is 12.6e-16 Ω m², or 1.34 times the higher one's. Hybrids tend to overstate metals' magnetism, and no finer mesh was tried, so the real crystal may have no such state.", "r²SCAN": 9.45, "PBEsol": 9.34, "RPBE": 9.73, "r²SCAN with spin–orbit coupling": 9.52, "LAK": 9.49, "TASK": 9.49, "HSE06": 9.38}, {"member": "CaCu2Si2 (space group I4/mmm)", "note": "In HSE06 the program warned of a possible lower state, with a gap or unpaired spins, though true metals can get that warning too. A search of the primitive cell found none.", "r²SCAN": 12.3, "PBEsol": 12.0, "RPBE": 12.7, "r²SCAN with spin–orbit coupling": 12.3, "LAK": 12.4, "TASK": 12.4, "HSE06": 12.4}], "agreement": {"margin": 0.05, "all methods": {"on_each_member's_sign": {"agree": 3, "disagree": 0}, "on_each_pair's_order": {"agree": 3, "disagree": 0}}, "PBEsol against r²SCAN": {"on_each_member's_sign": {"agree": 3, "disagree": 0}, "on_each_pair's_order": {"agree": 3, "disagree": 0}, "mean_difference": -0.603, "mean_absolute_difference_as_percent_of_the_mean_size": 4.8, "mean_absolute_difference_in_changes_between_members_as_percent_of_their_mean_size": 18.8}, "RPBE against r²SCAN": {"on_each_member's_sign": {"agree": 3, "disagree": 0}, "on_each_pair's_order": {"agree": 3, "disagree": 0}, "mean_difference": 0.0267, "mean_absolute_difference_as_percent_of_the_mean_size": 3.4, "mean_absolute_difference_in_changes_between_members_as_percent_of_their_mean_size": 14.6}, "r²SCAN with spin–orbit coupling against r²SCAN": {"on_each_member's_sign": {"agree": 3, "disagree": 0}, "on_each_pair's_order": {"agree": 3, "disagree": 0}, "mean_difference": 0.0233, "mean_absolute_difference_as_percent_of_the_mean_size": 0.2, "mean_absolute_difference_in_changes_between_members_as_percent_of_their_mean_size": 1.0}, "LAK against r²SCAN": {"on_each_member's_sign": {"agree": 3, "disagree": 0}, "on_each_pair's_order": {"agree": 3, "disagree": 0}, "mean_difference": 0.0467, "mean_absolute_difference_as_percent_of_the_mean_size": 0.4, "mean_absolute_difference_in_changes_between_members_as_percent_of_their_mean_size": 1.5}, "TASK against r²SCAN": {"on_each_member's_sign": {"agree": 3, "disagree": 0}, "on_each_pair's_order": {"agree": 3, "disagree": 0}, "mean_difference": -0.0867, "mean_absolute_difference_as_percent_of_the_mean_size": 1.4, "mean_absolute_difference_in_changes_between_members_as_percent_of_their_mean_size": 7.3}, "HSE06 against r²SCAN": {"on_each_member's_sign": {"agree": 3, "disagree": 0}, "on_each_pair's_order": {"agree": 3, "disagree": 0}, "mean_difference": 0.0767, "mean_absolute_difference_as_percent_of_the_mean_size": 1.0, "mean_absolute_difference_in_changes_between_members_as_percent_of_their_mean_size": 3.9}}}, {"quantity": "the bulk's mean phonon-limited resistivity at 295 K, in µΩ cm", "methods_and_checks": ["Plane-wave PAW DFT, on perfect crystals, each at its functional's own 0 K lattice. The linearised Boltzmann equation was solved with harmonic phonons and their couplings from density-functional perturbation theory. It leaves out thermal expansion, anharmonicity, defects, and scattering by other electrons or by spins. A mean resistivity is that of the mean conductivity. A mean free path is the Fermi surface's ρλ over the resistivity, unless it's weighted by the current. This method missed its lab check. At room temperature the main method differed from the measured phonon-limited resistivities of 10 compounds by a factor of 1.6 on average (7 too low). Studies of one compound can differ by 70%. It differed from 16 less certain values, most of which include defects' resistance, by a factor of 1.9 on average (15 too low)."], "members": [{"member": "CaCo2Si2 (space group I4/mmm)", "r²SCAN": 11.3, "PBEsol": 11.5, "RPBE": 12.6}, {"member": "CaNi2Si2 (space group I4/mmm)", "r²SCAN": 13.0, "PBEsol": 12.4, "RPBE": 13.7}, {"member": "CaCu2Si2 (space group I4/mmm)", "r²SCAN": 8.41, "PBEsol": 8.23, "RPBE": 9.06}], "agreement": {"margin": 0.05, "all methods": {"on_each_member's_sign": {"agree": 3, "disagree": 0}, "on_each_pair's_order": {"agree": 3, "disagree": 0}}, "PBEsol against r²SCAN": {"on_each_member's_sign": {"agree": 3, "disagree": 0}, "on_each_pair's_order": {"agree": 3, "disagree": 0}, "mean_difference": -0.193, "mean_absolute_difference_as_percent_of_the_mean_size": 3.0, "mean_absolute_difference_in_changes_between_members_as_percent_of_their_mean_size": 17.4}, "RPBE against r²SCAN": {"on_each_member's_sign": {"agree": 3, "disagree": 0}, "on_each_pair's_order": {"agree": 3, "disagree": 0}, "mean_difference": 0.883, "mean_absolute_difference_as_percent_of_the_mean_size": 8.1, "mean_absolute_difference_in_changes_between_members_as_percent_of_their_mean_size": 14.2}}}, {"quantity": "the mean resistivity of a 10 nm square line with diffuse walls at 295 K, in µΩ cm", "methods_and_checks": ["Plane-wave PAW DFT, on perfect crystals, each at its functional's own 0 K lattice. Each film or square line is a flawless single crystal at 295 K, with the bulk's bands, and with walls that are assumed to scatter every electron diffusely. Grain boundaries, liners, surface states and confinement are left out, so the narrowest widths only show that model's limit. It's solved in the relaxation-time approximation, in which each state takes the transport time of the nearest patch of the Fermi surface in the bulk's full Boltzmann solution for scattering by phonons. A mean is over 192 evenly spread orientations, as for long grains in series. This model passed its lab check on elemental metals' films. With diffuse faces the main method differed from 16 measured rises in resistivity of thin single-crystal films, of 6 elemental metals and nearly all from one laboratory, by 39% on average (12 too low), where our limit for passing is 50%, and gave about half of the one magnet's. It differed from 12 less certain values by a factor of 1.5 on average. An earlier study of this model missed a stricter limit on more films. Lines are unchecked. No compound has a firm check."], "members": [{"member": "CaCo2Si2 (space group I4/mmm)", "r²SCAN": 28.5, "PBEsol": 27.1, "RPBE": 28.9}, {"member": "CaNi2Si2 (space group I4/mmm)", "r²SCAN": 22.2, "PBEsol": 21.5, "RPBE": 23.2}, {"member": "CaCu2Si2 (space group I4/mmm)", "r²SCAN": 20.8, "PBEsol": 20.4, "RPBE": 21.9}], "agreement": {"margin": 0.2, "all methods": {"on_each_member's_sign": {"agree": 3, "disagree": 0}, "on_each_pair's_order": {"agree": 3, "disagree": 0}}, "PBEsol against r²SCAN": {"on_each_member's_sign": {"agree": 3, "disagree": 0}, "on_each_pair's_order": {"agree": 3, "disagree": 0}, "mean_difference": -0.833, "mean_absolute_difference_as_percent_of_the_mean_size": 3.5, "mean_absolute_difference_in_changes_between_members_as_percent_of_their_mean_size": 13.0}, "RPBE against r²SCAN": {"on_each_member's_sign": {"agree": 3, "disagree": 0}, "on_each_pair's_order": {"agree": 3, "disagree": 0}, "mean_difference": 0.833, "mean_absolute_difference_as_percent_of_the_mean_size": 3.5, "mean_absolute_difference_in_changes_between_members_as_percent_of_their_mean_size": 9.1}}}]}